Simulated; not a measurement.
{"formula": "La3PtAg", "space_group": "P-1", "property": "relaxed structure and formation energy", "method": {"name": "r²SCAN", "program": "dft", "known_error": "On alloys and other crystals with few anions or none in our tests, it missed measured formation enthalpies by 0.05 eV per atom and volumes by 1.5% on average. Its competing phases and elements may have used any of our builds. Put on one zero, their energies agreed within 0.13 meV per atom in nine of ten, but about one magnetic run in fifty ended in another state."}, "notes": ["The values with spin–orbit coupling rest on a further run, with no atom moved. All the others leave it out.", "The hull is built from a list of measured and predicted phases of these elements, in the same method. Most of those were relaxed by a learned potential and then loosely by DFT, which in a few left the potential's cell as it was.", "In our tests the cohesive energies of 22 transition metals missed by 0.4 eV per atom on average, and a compound carries its elements' errors in proportion.", "The states at the Fermi level are averaged over about 0.1 eV.", "A label such as La1 counts that element's sites, in the structure's order.", "The formation energy is relative to double hcp La, fcc Pt and fcc Ag.", "Our list of phases has no other structure of this formula, so none was compared."], "structure": {"cell": {"a": 5.892, "b": 6.832, "c": 8.385, "alpha": 99.37, "beta": 102.25, "gamma": 112.6}, "sites": [["La", "2i", 0.0648, 0.2, 0.3226], ["La", "2i", 0.2951, 0.8182, 0.1209], ["La", "2i", 0.3215, 0.4509, 0.7457], ["Pt", "2i", 0.2365, 0.1868, 0.9883], ["Ag", "2i", 0.3565, 0.7697, 0.4902]], "relaxed_in": "r²SCAN", "before_relaxation": {"source": "a calculated one from the Alexandria database", "space_group": "P-1", "cell": {"a": 5.912, "b": 6.754, "c": 8.463, "alpha": 99.1, "beta": 102.68, "gamma": 112.36}, "sites": [["La", "2i", 0.0656, 0.1956, 0.3222], ["La", "2i", 0.2947, 0.8139, 0.1183], ["La", "2i", 0.319, 0.4526, 0.7451], ["Pt", "2i", 0.2348, 0.1903, 0.99], ["Ag", "2i", 0.3485, 0.7663, 0.4877]]}}, "values": {"formation_energy_eV_per_atom": -0.596, "energy_above_hull_meV_per_atom": 65, "cohesive_energy_eV_per_atom": 4.66, "band_gap_eV": 0.0, "states_at_fermi_level_per_eV_per_atom": 0.88, "unenhanced_sommerfeld_coefficient_mJ_per_K2_per_mol_of_atoms": 2.07, "density_g_per_cm3": 8.15, "volume_Å3_per_atom": 29.31, "magnetic_order": "none", "kind_of_order_is_decided_in_this_method": false, "formation_energy_with_spin_orbit_eV_per_atom": -0.588, "band_gap_with_spin_orbit_eV": 0.0, "states_at_fermi_level_with_spin_orbit_per_eV_per_atom": 0.88, "dimensions_of_bonding": 3, "is_polar": false, "nearest_neighbours_Å": {"Ag–Ag": 2.9, "La–Pt": 2.93}, "neighbours": {"La1": "2 Pt at 3.02 and 3.17 Å, 3 Ag (1 at 3.26, 1 at 3.35 and 1 at 3.48 Å) and 7 La at 3.40 to 4.05 Å", "La2": "3 Pt (1 at 3.02, 1 at 3.06 and 1 at 3.10 Å), 2 Ag at 3.13 and 3.54 Å and 6 La at 3.54 to 3.90 Å", "La3": "2 Pt at 2.93 and 2.94 Å (90° apart), 3 Ag (1 at 3.28, 1 at 3.55 and 1 at 3.63 Å) and 7 La at 3.40 to 4.01 Å", "Pt": "7 La at 2.93 to 3.17 Å and 1 Pt at 3.04 Å", "Ag": "1 Ag at 2.90 Å and 8 La at 3.13 to 3.63 Å"}, "lowest_mixture_of_other_formulas": [{"formula": "La7Pt3", "space_group": "P6_3mc", "share_of_atoms": 0.5, "formation_energy_eV_per_atom": -0.844, "structure_is_from": "the Materials Project"}, {"formula": "LaAg", "space_group": "Pnma", "share_of_atoms": 0.3, "formation_energy_eV_per_atom": -0.268, "structure_is_by_analogy": true}, {"formula": "La2PtAg", "space_group": "P2_1/m", "share_of_atoms": 0.2, "formation_energy_eV_per_atom": -0.792, "structure_is_by_analogy": true}], "energy_above_that_mixture_meV_per_atom": 65}, "notes_on_the_results": {"notes": ["DFT reaches this structure both by itself and after a learned potential has taken the relaxation's first steps. No distortion of lower symmetry was looked for, except any that an order of spins or orbitals brings, so the crystal may be unstable against one.", "No lower state came from starting with parallel or opposed spins.", "Without a learned potential's first steps, moments of up to 0.05 μB survive, but gain under 1 meV per atom."]}, "run_times": {"relaxation_and_ground_state": ["The learned potential PET-MAD, first guess at the structure, which DFT may not use (10 atoms): 20 s on 4 vCPUs (AMD EPYC).", "r²SCAN single point, 2 runs (10 atoms, 40 k-points, spin-polarised): 1.8 to 2.1 min each on 4 vCPUs (Intel Xeon).", "r²SCAN single point, 31 runs (10 atoms): from 5 s (120 k-points, light settings) to 2.4 min (120 k-points, spin-polarised, light settings) on 16 vCPUs, summing to 30 min.", "r²SCAN relaxation, 4 runs (10 atoms): from 19 s (144 k-points, 6 steps) to 56 s (144 k-points, spin-polarised, 5 steps) on 16 vCPUs, summing to 2.9 min.", "r²SCAN single point with band energies (10 atoms, 168 k-points, bands at 434 k-points): 23 s on 16 vCPUs (AMD EPYC).", "r²SCAN single point with density of states (10 atoms, 75 k-points, 600-point k-mesh for the density of states): 25 s on 16 vCPUs (Intel Xeon).", "r²SCAN+SOC single point with density of states (10 atoms, 75 k-points, 600-point k-mesh for the density of states): 2.3 min on 16 vCPUs (Intel Xeon).", "Together these used 9.9 vCPU-hours."]}}